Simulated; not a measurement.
{"formula": "K3NpF8", "space_group": "I4/mmm", "property": "band gap", "method": {"name": "HSE06, without phonons or spin–orbit coupling", "program": "dft", "known_error": "We have no test on such magnets, and in our tests on four magnetic dioxides of actinides HSE06 missed the measured gap by 0.3 eV on average."}, "notes": ["The least direct gap is taken within one spin.", "Spin–orbit coupling, which is left out, splits a partly filled f shell, and may change this gap markedly.", "Coordinates of k are in the reciprocal axes of the conventional cell.", "The remaining notes are on the crystal's structure and ground state.", "A partly filled 5f shell has several states in r²SCAN, and a calculation can end in one that is up to 0.1 eV per atom above the lowest, with another gap and another ranking of the magnetic orders.", "The ground state's moments on neptunium are the spins alone, without the orbital moments that spin–orbit coupling brings. The real moments on neptunium, and their order, may be quite different, or they may vanish.", "r²SCAN puts the filled 5f levels of neptunium too high and the empty ones too low, so the real gap may be much wider than r²SCAN's, as it was by 1.5 to 2 eV in our tests of three dioxides.", "r²SCAN can choose the wrong magnetic order, or give one to a crystal that really has none."], "caution": "Some of these results are doubtful; see the notes after them.", "values": {"band_gap_eV": 3.4, "gap_type": "indirect, but nearly direct", "valence_top_at": "zone-boundary point k = (0.5, 0.5, 0)", "conduction_bottom_at": "zone-boundary point k = (0.5, 0, 0.5)", "least_direct_gap_eV": 3.43, "least_direct_gap_at": "zone-boundary point k = (0.5, 0.5, 0)", "band_gap_with_spin_orbit_eV": null}, "structure": {"cell": {"a": 5.91, "c": 11.645}, "sites": [["K", "2a", 0, 0, 0], ["K", "4d", 0, 0.5, 0.25], ["Np", "2b", 0, 0, 0.5], ["F", "16m", 0.2144, 0.2144, 0.3919]], "relaxed_in": "r²SCAN", "starting_structure": "a calculated one, made by putting other elements into a structure from the Materials Project or the Crystallography Open Database and relaxing it with the learned potential PET-OMat"}, "ground_state": {"method": "r²SCAN", "program": "dft", "energy_above_hull_meV_per_atom": 0, "band_gap_eV": 0.89, "band_gap_with_spin_orbit_eV": 0.85, "magnetic_order": "ferromagnetic", "kind_of_order_is_decided_in_this_method": false}, "notes_on_the_results": {"notes": ["Both edges belong to the majority spin.", "HSE06's state is the lower of two that were found with the d or f orbitals filled differently, by 71 meV per atom.", "HSE06 with spin–orbit coupling isn't set up here for magnets. The change that the coupling makes in r²SCAN would leave a gap of 3.36 eV, but what it does to this partly filled shell there needn't hold in HSE06.", "The remaining notes are on the crystal's structure and ground state.", "The magnetic order is undecided, since the lowest states are too close to rank with confidence."]}, "run_times": {"this_property": ["HSE06 single point with band energies, 2 runs (12 atoms, 32 k-points, bands at 2 k-points, spin-polarised): 57 s to 2.0 min each on 16 vCPUs.", "PBEsol+U single point, 6 runs (12 atoms, 16 k-points, spin-polarised): 5 to 7 s each on 4 vCPUs (AMD EPYC), summing to 36 s.", "PBEsol+U search for the lowest filling of the orbitals (12 atoms, 16 k-points, spin-polarised, light settings): 39 s on 4 vCPUs (AMD EPYC).", "Together these used 52 vCPU-minutes."]}}